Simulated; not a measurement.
{"material": "amorphous Dy₀.₆Al₀.₄O₁.₅ on InP", "family": "amorphous insulators on silicon, germanium and other cubic channels", "design": {"channel": "InP", "host": "Dy", "guest": "Al", "share": 0.4, "nitrogen": 0}, "what": "one cell of amorphous Dy₀.₆Al₀.₄O₁.₅", "formula": "Al17Dy25O63", "method": "Quenched from the melt with the learned potential PET-MAD, which also gave the vibrations, and relaxed with its cell in r²SCAN (our DFT code). The gap with vibrations is from one snapshot, so its difference from the gap at rest is noisy. A gap is at Γ. It passes over one filled level for every 20 anions, and up to as many empty ones that are spread over fewer than ten atoms. The optical permittivity is from r²SCAN in VASP.", "check_against_measurements": {"summary": "This method failed its check, against internal photoemission from one group on 12 channels and photoemission from seven groups on silicon. Between channels, a change in the insulator's conduction edge over the channel's valence edge was 0.68 eV off (root mean square), where 0.5 was allowed and predicting no change gives 0.70. A change of insulator was 0.69 eV off for electrons, against 0.64, and 0.87 for holes, against 0.92. Without silica, both were about twice as far off as predicting no change. Against internal photoemission, the conduction edges of insulators other than silica lay 0.5 eV too low on silicon, on average, and 0.5 eV too high on germanium. Barriers for holes were 0.7 eV too high on average, and Al₂O₃'s and HfO₂'s on silicon 0.9 to 2.3 eV too high. Nine of the alloy channels weren't compared, SiGe among them. The channel's gap, which the barrier for electrons subtracts, is unchecked, as are the density, the permittivity and the bonds.", "properties": {}}, "known_limit": "Where our DFT code holds a lanthanide's 4f shell in the core, it uses pslibrary's PAW files with an added f projector. That projector was set by agreement with VASP, so a repeat in VASP isn't wholly independent.", "caveats": ["The learned potential treated Dy as Y. DFT has Dy with its 4f shell in the core, so the edges leave out any 4f levels.", "By our own rule, a cell is partly crystallised if its cations' strongest Bragg peak is over half a perfect crystal's. Glassy ones have 0.15 to 0.4 of it, and some lie between.", "The hybrid's gaps of these glasses can miss those of real films by about 2 eV either way. Silica's is 9.9 eV against a measured 8.9 (Afanas'ev and Stesmans, 2000)."], "quench_ps": 14.1, "partly_crystallised": false, "density_g_cm3": 6.466, "optical_permittivity_zz": 3.401, "gap_ev": {"r2scan": 4.247, "hse06": 5.282, "dielectric_dependent_pbe0": 6.432, "dielectric_dependent_pbe0_with_vibrations": 6.204}, "cations": {"Al": {"anions_around": 4.235, "median_bond_angstrom": 1.791}, "Dy": {"anions_around": 6.6, "median_bond_angstrom": 2.295}}, "largest_force_left_ev_angstrom": 0.027, "structure_from_learned_potential": {"lattice_angstrom": [[11.302, 0.0, 0.0], [0.0, 11.302, 0.0], [0.0, 0.0, 11.302]], "sites_fractional": [["O", 0.7541, 0.7665, 0.1979], ["O", 0.8624, 0.5584, 0.0282], ["O", 0.0938, 0.3729, 0.1789], ["O", 0.7569, 0.4507, 0.2412], ["O", 0.7277, 0.8201, 0.9259], ["O", 0.8129, 0.3178, 0.493], ["Dy", 0.8269, 0.992, 0.8789], ["Dy", 0.3585, 0.2355, 0.7594], ["Dy", 0.6362, 0.6083, 0.2769], ["O", 0.5238, 0.3915, 0.0591], ["Dy", 0.5883, 0.7468, 0.8026], ["O", 0.462, 0.1744, 0.9271], ["O", 0.9125, 0.9458, 0.0481], ["Dy", 0.3307, 0.9053, 0.6591], ["Dy", 0.3204, 0.8213, 0.9733], ["O", 0.5802, 0.6399, 0.0849], ["Al", 0.5558, 0.0516, 0.9079], ["Dy", 0.0364, 0.0228, 0.1733], ["O", 0.9925, 0.7268, 0.8665], ["O", 0.3041, 0.8003, 0.5068], ["Al", 0.6844, 0.4856, 0.7154], ["Al", 0.5634, 0.0188, 0.644], ["Dy", 0.3259, 0.0578, 0.1722], ["O", 0.7906, 0.2972, 0.0182], ["O", 0.175, 0.5653, 0.741], ["O", 0.3721, 0.5011, 0.4916], ["Al", 0.1211, 0.0552, 0.9291], ["O", 0.5794, 0.8644, 0.347], ["O", 0.0204, 0.1539, 0.4851], ["O", 0.1955, 0.1639, 0.8459], ["Al", 0.7437, 0.8427, 0.3378], ["O", 0.6481, 0.0873, 0.5314], ["O", 0.0128, 0.6885, 0.1789], ["O", 0.0431, 0.1501, 0.0242], ["Dy", 0.751, 0.1596, 0.1475], ["O", 0.6377, 0.0749, 0.7733], ["Al", 0.1572, 0.7238, 0.2157], ["O", 0.5231, 0.8722, 0.6608], ["O", 0.4222, 0.8886, 0.1449], ["Al", 0.8748, 0.3051, 0.8899], ["O", 0.0044, 0.3895, 0.8932], ["O", 0.2612, 0.6953, 0.1059], ["O", 0.7568, 0.7887, 0.6553], ["Dy", 0.9891, 0.5453, 0.7832], ["Dy", 0.5642, 0.0677, 0.3493], ["Al", 0.8713, 0.8741, 0.5947], ["Al", 0.5155, 0.4754, 0.5501], ["O", 0.2826, 0.4504, 0.9469], ["O", 0.2018, 0.9747, 0.0353], ["O", 0.7369, 0.9965, 0.2752], ["Dy", 0.1239, 0.8171, 0.4676], ["O", 0.6023, 0.4588, 0.419], ["Al", 0.0694, 0.8284, 0.7801], ["Dy", 0.7345, 0.223, 0.6711], ["O", 0.809, 0.5463, 0.6157], ["O", 0.0095, 0.8056, 0.6334], ["O", 0.0309, 0.9779, 0.8235], ["O", 0.4199, 0.0875, 0.6452], ["O", 0.6868, 0.2203, 0.3232], ["O", 0.7817, 0.3818, 0.7872], ["O", 0.3089, 0.2524, 0.111], ["O", 0.9168, 0.1523, 0.2575], ["Dy", 0.395, 0.821, 0.3349], ["Al", 0.3093, 0.5363, 0.8185], ["O", 0.3745, 0.0308, 0.3635], ["O", 0.4465, 0.64, 0.2948], ["O", 0.3646, 0.4256, 0.7179], ["O", 0.169, 0.9887, 0.5747], ["Dy", 0.0196, 0.2878, 0.351], ["O", 0.8671, 0.0256, 0.6332], ["Al", 0.7181, 0.6692, 0.5652], ["Dy", 0.8873, 0.7489, 0.0349], ["O", 0.2158, 0.2418, 0.6255], ["Dy", 0.1486, 0.3155, 0.9921], ["O", 0.8706, 0.8894, 0.4359], ["O", 0.1754, 0.153, 0.2676], ["O", 0.5958, 0.3703, 0.6456], ["Dy", 0.2348, 0.1341, 0.4612], ["Dy", 0.6905, 0.4788, 0.0062], ["O", 0.6587, 0.5703, 0.8406], ["O", 0.2039, 0.6511, 0.3495], ["Al", 0.2372, 0.3235, 0.2403], ["O", 0.2065, 0.3306, 0.3996], ["Dy", 0.3992, 0.5499, 0.0789], ["O", 0.1559, 0.8743, 0.2769], ["O", 0.512, 0.1447, 0.1686], ["O", 0.2221, 0.8419, 0.8031], ["O", 0.957, 0.4729, 0.3883], ["O", 0.3244, 0.452, 0.2346], ["Dy", 0.9465, 0.5104, 0.1936], ["Al", 0.7121, 0.3639, 0.368], ["Dy", 0.2103, 0.431, 0.5868], ["Al", 0.8991, 0.4488, 0.5292], ["O", 0.3986, 0.6561, 0.875], ["Al", 0.3304, 0.5533, 0.3511], ["Dy", 0.8363, 0.0878, 0.4312], ["O", 0.6757, 0.0423, 0.0072], ["O", 0.7326, 0.6999, 0.4182], ["O", 0.8841, 0.1773, 0.8023], ["Dy", 0.6138, 0.8562, 0.0919], ["Al", 0.4614, 0.2537, 0.0659], ["O", 0.0152, 0.423, 0.6244], ["Dy", 0.049, 0.1256, 0.6775], ["O", 0.4925, 0.9072, 0.9114], ["O", 0.5882, 0.5999, 0.6224]]}, "structure_after_r2scan": {"lattice_angstrom": [[11.351, 0.027, 0.057], [0.027, 11.107, -0.088], [0.057, -0.088, 11.264]], "sites_fractional": [["O", 0.7581, 0.7585, 0.1976], ["O", 0.8662, 0.5554, 0.0234], ["O", 0.0901, 0.375, 0.177], ["O", 0.7533, 0.452, 0.2464], ["O", 0.7269, 0.8165, 0.9279], ["O", 0.8144, 0.318, 0.492], ["Dy", 0.825, 0.9888, 0.8775], ["Dy", 0.3624, 0.2474, 0.7651], ["Dy", 0.6301, 0.6084, 0.2828], ["O", 0.528, 0.3885, 0.0706], ["Dy", 0.5858, 0.7467, 0.8055], ["O", 0.4653, 0.1756, 0.9269], ["O", 0.9069, 0.952, 0.0494], ["Dy", 0.3303, 0.9102, 0.6587], ["Dy", 0.3188, 0.8184, 0.9712], ["O", 0.5803, 0.6412, 0.0869], ["Al", 0.5575, 0.0498, 0.909], ["Dy", 0.0357, 0.0247, 0.1712], ["O", 0.9925, 0.7284, 0.8648], ["O", 0.3018, 0.8016, 0.5066], ["Al", 0.6857, 0.4852, 0.7193], ["Al", 0.5652, 0.0171, 0.6458], ["Dy", 0.3226, 0.0534, 0.1748], ["O", 0.7931, 0.2974, 0.0219], ["O", 0.1788, 0.5566, 0.7489], ["O", 0.3689, 0.5068, 0.4845], ["Al", 0.1238, 0.0535, 0.9267], ["O", 0.5776, 0.8567, 0.3299], ["O", 0.0236, 0.1573, 0.4856], ["O", 0.1999, 0.1617, 0.8438], ["Al", 0.747, 0.8402, 0.3357], ["O", 0.6494, 0.0832, 0.5314], ["O", 0.0116, 0.6937, 0.1773], ["O", 0.0479, 0.1516, 0.0242], ["Dy", 0.7507, 0.1584, 0.1491], ["O", 0.6431, 0.0688, 0.7749], ["Al", 0.1563, 0.7246, 0.211], ["O", 0.5211, 0.8688, 0.6572], ["O", 0.416, 0.8812, 0.1425], ["Al", 0.8784, 0.3056, 0.894], ["O", 0.0105, 0.3851, 0.8924], ["O", 0.2548, 0.6868, 0.097], ["O", 0.7576, 0.7952, 0.6583], ["Dy", 0.9892, 0.542, 0.7868], ["Dy", 0.5632, 0.0652, 0.3504], ["Al", 0.873, 0.8754, 0.5927], ["Al", 0.5021, 0.4752, 0.5668], ["O", 0.3077, 0.4216, 0.9228], ["O", 0.1998, 0.9716, 0.034], ["O", 0.7383, 0.9946, 0.2786], ["Dy", 0.1239, 0.8225, 0.4646], ["O", 0.5968, 0.4609, 0.4305], ["Al", 0.0703, 0.828, 0.7769], ["Dy", 0.7381, 0.2201, 0.6746], ["O", 0.8047, 0.5499, 0.6192], ["O", 0.0106, 0.8051, 0.6302], ["O", 0.0304, 0.9787, 0.8221], ["O", 0.4251, 0.0919, 0.655], ["O", 0.6825, 0.2199, 0.326], ["O", 0.7899, 0.3861, 0.7905], ["O", 0.308, 0.2468, 0.1106], ["O", 0.9154, 0.1555, 0.2583], ["Dy", 0.3909, 0.8191, 0.3323], ["Al", 0.3197, 0.5327, 0.8114], ["O", 0.3724, 0.0309, 0.3661], ["O", 0.44, 0.636, 0.2835], ["O", 0.385, 0.4403, 0.6944], ["O", 0.1688, 0.993, 0.5757], ["Dy", 0.0157, 0.2937, 0.3536], ["O", 0.8702, 0.0308, 0.6294], ["Al", 0.7125, 0.6728, 0.5699], ["Dy", 0.8859, 0.7501, 0.0336], ["O", 0.2208, 0.2506, 0.6282], ["Dy", 0.1538, 0.3142, 0.9899], ["O", 0.874, 0.8878, 0.4333], ["O", 0.1724, 0.1564, 0.2683], ["O", 0.6017, 0.3657, 0.652], ["Dy", 0.2313, 0.1399, 0.4614], ["Dy", 0.692, 0.4781, 0.0094], ["O", 0.6511, 0.5666, 0.8469], ["O", 0.2016, 0.6538, 0.3454], ["Al", 0.2312, 0.3208, 0.2382], ["O", 0.2025, 0.3378, 0.3984], ["Dy", 0.4044, 0.5482, 0.0757], ["O", 0.1613, 0.8789, 0.2728], ["O", 0.5092, 0.1377, 0.1701], ["O", 0.2222, 0.8402, 0.7999], ["O", 0.9527, 0.4824, 0.39], ["O", 0.3182, 0.4496, 0.2256], ["Dy", 0.9425, 0.5142, 0.1949], ["Al", 0.7066, 0.3657, 0.3742], ["Dy", 0.2098, 0.4375, 0.5817], ["Al", 0.8961, 0.4541, 0.5306], ["O", 0.4006, 0.6521, 0.8783], ["Al", 0.3254, 0.5508, 0.3446], ["Dy", 0.8359, 0.09, 0.4309], ["O", 0.6752, 0.0408, 0.0086], ["O", 0.7267, 0.7033, 0.4229], ["O", 0.884, 0.1754, 0.8057], ["Dy", 0.6109, 0.8516, 0.0971], ["Al", 0.4609, 0.2505, 0.0692], ["O", 0.0146, 0.4277, 0.6209], ["Dy", 0.0499, 0.1305, 0.6792], ["O", 0.4921, 0.9048, 0.9125], ["O", 0.5851, 0.6035, 0.6316]]}, "run_times": ["r²SCAN and HSE06 on the channel's crystal in our DFT code (8 atoms): 28 s on 16 vCPUs (AMD EPYC).", "melt, quench and vibrations of the glass with PET-MAD, 6 runs (105 atoms): 849 to 992 s each on 4 vCPUs (Intel Xeon).", "r²SCAN relaxation of the glass in our DFT code, 6 runs (105 atoms): 105 to 225 s each on 16 vCPUs (AMD EPYC).", "levels of the glass in our DFT code, once with HSE06 and twice with dielectric-dependent PBE0, 6 runs (105 atoms): 198 to 584 s each on 16 vCPUs (AMD EPYC, Intel Xeon).", "melt and quench of the insulator on the channel with PET-MAD, 10 runs (250 atoms): 512 to 3,224 s each on 16 vCPUs (AMD EPYC, Intel Xeon).", "r²SCAN relaxation of the stack in our DFT code, 10 runs (250 atoms): 255 to 796 s each on 16 vCPUs (AMD EPYC, Intel Xeon)."]}